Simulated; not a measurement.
{"material": "AlSb/Hg₀.₃₁₂₅Cd₀.₆₈₇₅Se on Hg₀.₃₁₂₅Cd₀.₆₈₇₅Se(110)", "family": "junctions between semiconductors of different families", "design": {"substrate": "Hg0.3125Cd0.6875Se", "face": "110", "first": "AlSb", "second": "Hg0.3125Cd0.6875Se"}, "junction": "AlSb/Hg₀.₃₁₂₅Cd₀.₆₈₇₅Se on Hg₀.₃₁₂₅Cd₀.₆₈₇₅Se(110)", "substrate": "Hg0.3125Cd0.6875Se", "face": "110", "method": "VASP. Each layer is strained to the substrate's lattice and relaxed in r²SCAN+rVV10. Its band edges are HSE06's, plus the shift that spin–orbit coupling gives the valence edge in r²SCAN. A superlattice of the two, relaxed in r²SCAN, lines them up. An alloy's conduction edge is the centre of its lowest unfolded valley. Its valence edge comes from the centre of its cell's three top levels, split again by the standard three-band formula, with its parents' calculated splitting under this strain and the cell's own strength of spin–orbit coupling.", "check_against_measurements": {"summary": "Against 14 measured junctions between families, the barrier for holes missed by 0.38 eV on average and by up to 0.75. Ten have germanium or its tin alloy as one side, six of them from one laboratory, and all ten steps came out too large in size. Only two join a III–V to a II–VI, and both came out about 0.2 eV too small. The other two, with silicon and copper chloride, came out 0.6 eV too small, and silicon-rich layers were left out of these rules after that was seen. Ten were measured on (001), where the offset depends on the interface's make-up, and all were calculated on (110). Barriers for electrons missed by 0.34 on average, their changes were no better than predicting none, and the gaps weren't scored.", "properties": {"barrier for holes": {"bar": "missed, with values 0.38 eV off on average against a bar of 0.34, though its error in a change is 0.17 where predicting no change has 0.49", "least_change_taken_as_resolved": "0.65 eV"}}, "failed": {"barrier for electrons": "an error in a change of 0.34 eV, against a bar of 0.17 and 0.33 for predicting no change"}}, "limits": "The atoms are at rest and the interfaces abrupt. Each layer is taken as coherent and uniform, whether or not it could be grown so. This method's gaps are mostly too small, by up to about 0.3 eV in cubic III–V compounds, 0.5 in cubic II–VI ones and 0.9 in ZnO, so it can close a narrow gap that is really open. Real interfaces between families mix and dope each other, which is left out. Against the centre of the top levels in cells of 256 atoms, in r²SCAN without spin–orbit coupling, an alloy's valence edge was mostly within 0.04 eV, but up to 0.12 too low in alloys of very unlike anions, whose highest, partly localised level lay up to 0.18 above it. The small cell also mixes the valleys, so the conduction edge can lie 0.3 eV above the cell's lowest level, and is then uncertain by about 0.1.", "definition": "A barrier is the step in energy that a carrier meets in passing from the first layer into the second, as the mean of the superlattice's two interfaces. For electrons it is the second layer's conduction edge less the first's, and for holes the first layer's valence edge less the second's.", "barriers_eV": {"HSE06": {"electrons": -1.553, "holes": 0.783}, "HSE06 with spin–orbit coupling": {"electrons": -1.553, "holes": 0.883}}, "alignment_as_calculated": "of type III (a broken gap), with electrons in the second layer and holes in the first, whose edges overlap by 0.07 eV (within the method's error of touching)", "first_layer": {"material": "AlSb", "cell": "four atoms", "unstrained_a_by_Vegards_law_A": 6.165, "mean_strain_in_plane_percent": -0.57, "strain_along_growth_axis_percent": 0.4, "mean_tensile_stress_in_plane_GPa": -0.7, "mean_bond_lengths_A": {"Al–Sb": 2.663}, "band_gap_eV": {"HSE06": 1.681, "HSE06 with spin–orbit coupling": 1.481}, "HSE06_valleys_above_conduction_edge_eV": {"Δ": [0.04, 0.04, 0.0], "X": [0.05, 0.05, 0.01], "L": [0.27, 0.27, 0.18, 0.18], "Γ": [0.58]}, "r2SCAN_splitting_of_top_two_valence_bands_eV": 0.046, "structure_before_relaxing": {"cell_A": [[4.335, 0.0, 0.0], [0.0, 6.13, 0.0], [0.0, 0.0, 4.374]], "symbols": ["Al", "Sb", "Al", "Sb"], "positions_A": [[0.0, 0.0, 1.094], [0.0, 1.532, 3.281], [2.167, 3.065, 3.281], [2.167, 4.598, 1.094]]}, "structure_after_relaxing": {"cell_A": [[4.335, 0.0, 0.0], [0.0, 6.13, 0.0], [0.0, 0.0, 4.377]], "symbols": ["Al", "Sb", "Al", "Sb"], "positions_A": [[-0.0, 0.004, 1.094], [0.0, 1.529, 3.282], [2.167, 3.069, 3.282], [2.167, 4.594, 1.094]]}}, "second_layer": {"material": "Hg0.3125Cd0.6875Se", "cell": "one special quasirandom structure of 32 atoms", "unstrained_a_by_Vegards_law_A": 6.13, "mean_strain_in_plane_percent": 0.0, "strain_along_growth_axis_percent": -0.01, "mean_tensile_stress_in_plane_GPa": 0.0, "mean_bond_lengths_A": {"Cd–Se": 2.648, "Hg–Se": 2.668}, "band_gap_eV": {"HSE06": 0.912, "HSE06 with spin–orbit coupling": 0.811}, "HSE06_valleys_above_conduction_edge_eV": {"Γ": [0.0], "L": [1.88, 1.86, 1.84, 1.85], "X": [2.94, 2.94, 2.94], "Δ": [3.02, 3.02, 3.02]}, "splitting_of_top_two_valence_bands_from_its_parents_under_this_strain_eV": 0.0, "small_cells_own_highest_level_above_the_valence_edge_eV": 0.005, "structure_before_relaxing": {"cell_A": [[8.669, 0.0, 0.0], [0.0, 12.26, 0.0], [0.0, 0.0, 8.669]], "symbols": ["Hg", "Se", "Cd", "Se", "Hg", "Se", "Hg", "Se", "Cd", "Se", "Hg", "Se", "Cd", "Se", "Cd", "Se", "Hg", "Se", "Cd", "Se", "Cd", "Se", "Cd", "Se", "Cd", "Se", "Cd", "Se", "Cd", "Se", "Cd", "Se"], "positions_A": [[0.0, 0.0, 1.084], [0.0, 1.532, 3.251], [2.167, 3.065, 3.251], [2.167, 4.598, 1.084], [0.0, 0.0, 5.418], [0.0, 1.532, 7.585], [2.167, 3.065, 7.585], [2.167, 4.598, 5.418], [0.0, 6.13, 1.084], [0.0, 7.662, 3.251], [2.167, 9.195, 3.251], [2.167, 10.728, 1.084], [0.0, 6.13, 5.418], [0.0, 7.662, 7.585], [2.167, 9.195, 7.585], [2.167, 10.728, 5.418], [4.335, 0.0, 1.084], [4.335, 1.532, 3.251], [6.502, 3.065, 3.251], [6.502, 4.598, 1.084], [4.335, 0.0, 5.418], [4.335, 1.532, 7.585], [6.502, 3.065, 7.585], [6.502, 4.598, 5.418], [4.335, 6.13, 1.084], [4.335, 7.662, 3.251], [6.502, 9.195, 3.251], [6.502, 10.728, 1.084], [4.335, 6.13, 5.418], [4.335, 7.662, 7.585], [6.502, 9.195, 7.585], [6.502, 10.728, 5.418]]}, "structure_after_relaxing": {"cell_A": [[8.669, 0.0, 0.0], [0.0, 12.26, 0.0], [0.0, 0.0, 8.668]], "symbols": ["Hg", "Se", "Cd", "Se", "Hg", "Se", "Hg", "Se", "Cd", "Se", "Hg", "Se", "Cd", "Se", "Cd", "Se", "Hg", "Se", "Cd", "Se", "Cd", "Se", "Cd", "Se", "Cd", "Se", "Cd", "Se", "Cd", "Se", "Cd", "Se"], "positions_A": [[-0.004, -0.0, 1.086], [-0.001, 1.557, 3.251], [2.171, 3.069, 3.249], [2.168, 4.615, 1.099], [-0.006, -0.002, 5.416], [-0.011, 1.55, 7.585], [2.172, 3.08, 7.582], [2.168, 4.618, 5.399], [-0.004, 6.13, 1.08], [-0.016, 7.648, 3.251], [2.169, 9.183, 3.255], [2.167, 10.714, 1.073], [-0.005, 6.131, 5.422], [-0.001, 7.659, 7.585], [2.166, 9.18, 7.582], [2.178, 10.725, 5.432], [4.339, 0.002, 1.085], [4.335, 1.545, 3.264], [6.498, 3.074, 3.251], [6.502, 4.599, 1.084], [4.336, -0.0, 5.414], [4.348, 1.537, 7.57], [6.498, 3.079, 7.585], [6.502, 4.6, 5.418], [4.34, 6.129, 1.08], [4.353, 7.645, 3.251], [6.503, 9.191, 3.256], [6.502, 10.7, 1.084], [4.34, 6.13, 5.422], [4.335, 7.657, 7.585], [6.501, 9.184, 7.581], [6.485, 10.713, 5.419]]}}, "superlattice_before_relaxing": {"cell_A": [[8.669, 0.0, 0.0], [0.0, 12.26, 0.0], [0.0, 0.0, 34.843]], "symbols": ["Al", "Sb", "Al", "Sb", "Al", "Sb", "Al", "Sb", "Al", "Sb", "Al", "Sb", "Al", "Sb", "Al", "Sb", "Al", "Sb", "Al", "Sb", "Al", "Sb", "Al", "Sb", "Al", "Sb", "Al", "Sb", "Al", "Sb", "Al", "Sb", "Al", "Sb", "Al", "Sb", "Al", "Sb", "Al", "Sb", "Al", "Sb", "Al", "Sb", "Al", "Sb", "Al", "Sb", "Al", "Sb", "Al", "Sb", "Al", "Sb", "Al", "Sb", "Al", "Sb", "Al", "Sb", "Al", "Sb", "Al", "Sb", "Hg", "Se", "Cd", "Se", "Hg", "Se", "Hg", "Se", "Cd", "Se", "Hg", "Se", "Cd", "Se", "Cd", "Se", "Hg", "Se", "Cd", "Se", "Cd", "Se", "Cd", "Se", "Cd", "Se", "Cd", "Se", "Cd", "Se", "Cd", "Se", "Hg", "Se", "Cd", "Se", "Hg", "Se", "Hg", "Se", "Cd", "Se", "Hg", "Se", "Cd", "Se", "Cd", "Se", "Hg", "Se", "Cd", "Se", "Cd", "Se", "Cd", "Se", "Cd", "Se", "Cd", "Se", "Cd", "Se", "Cd", "Se"], "positions_A": [[0.0, 0.004, 1.094], [0.0, 1.529, 3.282], [2.167, 3.069, 3.282], [2.167, 4.594, 1.094], [0.0, 0.004, 5.471], [0.0, 1.529, 7.659], [2.167, 3.069, 7.659], [2.167, 4.594, 5.471], [0.0, 0.004, 9.847], [0.0, 1.529, 12.036], [2.167, 3.069, 12.036], [2.167, 4.594, 9.847], [0.0, 0.004, 14.224], [0.0, 1.529, 16.412], [2.167, 3.069, 16.412], [2.167, 4.594, 14.224], [0.0, 6.134, 1.094], [0.0, 7.659, 3.282], [2.167, 9.199, 3.282], [2.167, 10.724, 1.094], [0.0, 6.134, 5.471], [0.0, 7.659, 7.659], [2.167, 9.199, 7.659], [2.167, 10.724, 5.471], [0.0, 6.134, 9.847], [0.0, 7.659, 12.036], [2.167, 9.199, 12.036], [2.167, 10.724, 9.847], [0.0, 6.134, 14.224], [0.0, 7.659, 16.412], [2.167, 9.199, 16.412], [2.167, 10.724, 14.224], [4.335, 0.004, 1.094], [4.335, 1.529, 3.282], [6.502, 3.069, 3.282], [6.502, 4.594, 1.094], [4.335, 0.004, 5.471], [4.335, 1.529, 7.659], [6.502, 3.069, 7.659], [6.502, 4.594, 5.471], [4.335, 0.004, 9.847], [4.335, 1.529, 12.036], [6.502, 3.069, 12.036], [6.502, 4.594, 9.847], [4.335, 0.004, 14.224], [4.335, 1.529, 16.412], [6.502, 3.069, 16.412], [6.502, 4.594, 14.224], [4.335, 6.134, 1.094], [4.335, 7.659, 3.282], [6.502, 9.199, 3.282], [6.502, 10.724, 1.094], [4.335, 6.134, 5.471], [4.335, 7.659, 7.659], [6.502, 9.199, 7.659], [6.502, 10.724, 5.471], [4.335, 6.134, 9.847], [4.335, 7.659, 12.036], [6.502, 9.199, 12.036], [6.502, 10.724, 9.847], [4.335, 6.134, 14.224], [4.335, 7.659, 16.412], [6.502, 9.199, 16.412], [6.502, 10.724, 14.224], [8.666, 12.26, 18.593], [8.668, 1.557, 20.757], [2.171, 3.069, 20.756], [2.168, 4.615, 18.605], [8.663, 12.258, 22.922], [8.658, 1.55, 25.092], [2.172, 3.08, 25.089], [2.168, 4.618, 22.905], [8.665, 6.13, 18.587], [8.653, 7.648, 20.758], [2.169, 9.183, 20.762], [2.167, 10.714, 18.579], [8.664, 6.131, 22.928], [8.668, 7.659, 25.091], [2.166, 9.18, 25.088], [2.178, 10.725, 22.938], [4.339, 0.002, 18.592], [4.335, 1.545, 20.771], [6.498, 3.074, 20.757], [6.502, 4.599, 18.59], [4.336, 12.26, 22.92], [4.348, 1.537, 25.077], [6.498, 3.079, 25.092], [6.502, 4.6, 22.925], [4.34, 6.129, 18.586], [4.353, 7.645, 20.757], [6.503, 9.191, 20.762], [6.502, 10.7, 18.59], [4.34, 6.13, 22.928], [4.335, 7.657, 25.091], [6.501, 9.184, 25.087], [6.485, 10.713, 22.925], [8.666, 12.26, 27.261], [8.668, 1.557, 29.425], [2.171, 3.069, 29.424], [2.168, 4.615, 27.274], [8.663, 12.258, 31.591], [8.658, 1.55, 33.76], [2.172, 3.08, 33.757], [2.168, 4.618, 31.574], [8.665, 6.13, 27.255], [8.653, 7.648, 29.426], [2.169, 9.183, 29.43], [2.167, 10.714, 27.248], [8.664, 6.131, 31.597], [8.668, 7.659, 33.76], [2.166, 9.18, 33.757], [2.178, 10.725, 31.607], [4.339, 0.002, 27.26], [4.335, 1.545, 29.439], [6.498, 3.074, 29.426], [6.502, 4.599, 27.259], [4.336, 12.26, 31.589], [4.348, 1.537, 33.745], [6.498, 3.079, 33.76], [6.502, 4.6, 31.593], [4.34, 6.129, 27.254], [4.353, 7.645, 29.426], [6.503, 9.191, 29.43], [6.502, 10.7, 27.258], [4.34, 6.13, 31.597], [4.335, 7.657, 33.76], [6.501, 9.184, 33.756], [6.485, 10.713, 31.594]]}, "superlattice_after_relaxing": {"cell_A": [[8.669, 0.0, 0.0], [0.0, 12.26, 0.0], [0.0, 0.0, 34.843]], "symbols": ["Al", "Sb", "Al", "Sb", "Al", "Sb", "Al", "Sb", "Al", "Sb", "Al", "Sb", "Al", "Sb", "Al", "Sb", "Al", "Sb", "Al", "Sb", "Al", "Sb", "Al", "Sb", "Al", "Sb", "Al", "Sb", "Al", "Sb", "Al", "Sb", "Al", "Sb", "Al", "Sb", "Al", "Sb", "Al", "Sb", "Al", "Sb", "Al", "Sb", "Al", "Sb", "Al", "Sb", "Al", "Sb", "Al", "Sb", "Al", "Sb", "Al", "Sb", "Al", "Sb", "Al", "Sb", "Al", "Sb", "Al", "Sb", "Hg", "Se", "Cd", "Se", "Hg", "Se", "Hg", "Se", "Cd", "Se", "Hg", "Se", "Cd", "Se", "Cd", "Se", "Hg", "Se", "Cd", "Se", "Cd", "Se", "Cd", "Se", "Cd", "Se", "Cd", "Se", "Cd", "Se", "Cd", "Se", "Hg", "Se", "Cd", "Se", "Hg", "Se", "Hg", "Se", "Cd", "Se", "Hg", "Se", "Cd", "Se", "Cd", "Se", "Hg", "Se", "Cd", "Se", "Cd", "Se", "Cd", "Se", "Cd", "Se", "Cd", "Se", "Cd", "Se", "Cd", "Se"], "positions_A": [[-0.001, 0.152, 1.047], [-0.006, 1.717, 3.23], [2.168, 3.242, 3.354], [2.168, 4.85, 1.246], [0.001, 0.201, 5.434], [0.001, 1.724, 7.629], [2.168, 3.265, 7.694], [2.168, 4.791, 5.514], [0.0, 0.198, 9.811], [0.0, 1.725, 11.993], [2.168, 3.265, 12.071], [2.168, 4.79, 9.879], [0.0, 0.18, 14.153], [0.001, 1.765, 16.28], [2.168, 3.268, 16.455], [2.168, 4.804, 14.261], [-0.037, 6.306, 1.06], [-0.004, 7.861, 3.243], [2.167, 9.403, 3.311], [2.167, 10.902, 1.134], [-0.002, 6.33, 5.438], [0.0, 7.852, 7.635], [2.168, 9.394, 7.683], [2.168, 10.918, 5.498], [-0.0, 6.331, 9.825], [0.0, 7.859, 12.006], [2.168, 9.399, 12.071], [2.168, 10.918, 9.872], [0.001, 6.351, 14.196], [0.001, 7.835, 16.383], [2.168, 9.348, 16.479], [2.168, 10.906, 14.285], [4.336, 0.151, 1.044], [4.341, 1.716, 3.227], [6.502, 3.27, 3.317], [6.502, 4.752, 1.124], [4.334, 0.201, 5.432], [4.334, 1.724, 7.627], [6.502, 3.265, 7.683], [6.502, 4.788, 5.5], [4.335, 0.198, 9.811], [4.335, 1.724, 11.994], [6.502, 3.266, 12.068], [6.502, 4.788, 9.873], [4.335, 0.18, 14.156], [4.335, 1.763, 16.284], [6.502, 3.267, 16.453], [6.502, 4.804, 14.259], [4.372, 6.307, 1.063], [4.339, 7.862, 3.245], [6.503, 9.411, 3.319], [6.503, 10.897, 1.131], [4.337, 6.331, 5.439], [4.335, 7.852, 7.635], [6.502, 9.394, 7.686], [6.502, 10.923, 5.506], [4.335, 6.331, 9.825], [4.335, 7.859, 12.006], [6.502, 9.399, 12.074], [6.502, 10.917, 9.874], [4.335, 6.352, 14.195], [4.335, 7.835, 16.381], [6.502, 9.347, 16.479], [6.502, 10.905, 14.287], [8.667, 12.279, 18.334], [8.668, 1.306, 20.738], [2.17, 2.803, 20.74], [2.168, 4.439, 18.569], [8.662, 12.044, 22.927], [8.659, 1.328, 25.103], [2.172, 2.872, 25.063], [2.168, 4.397, 22.866], [8.669, 6.064, 18.492], [8.649, 7.425, 20.774], [2.17, 8.953, 20.703], [2.168, 10.593, 18.551], [8.664, 5.912, 22.952], [8.667, 7.438, 25.113], [2.166, 8.967, 25.059], [2.175, 10.496, 22.896], [4.337, 0.026, 18.345], [4.335, 1.298, 20.762], [6.498, 2.807, 20.744], [6.502, 4.434, 18.568], [4.332, 12.038, 22.927], [4.347, 1.315, 25.088], [6.498, 2.865, 25.069], [6.503, 4.377, 22.889], [4.336, 6.063, 18.489], [4.359, 7.422, 20.772], [6.504, 8.979, 20.703], [6.502, 10.582, 18.556], [4.341, 5.912, 22.951], [4.334, 7.437, 25.113], [6.502, 8.973, 25.06], [6.484, 10.488, 22.887], [8.665, 12.055, 27.291], [8.666, 1.328, 29.475], [2.169, 2.846, 29.423], [2.167, 4.389, 27.269], [8.668, 12.017, 31.646], [8.685, 1.396, 33.813], [2.173, 3.124, 34.027], [2.168, 4.362, 31.596], [8.666, 5.914, 27.286], [8.652, 7.42, 29.472], [2.17, 8.96, 29.401], [2.166, 10.496, 27.231], [8.676, 5.874, 31.631], [8.667, 7.502, 33.794], [2.166, 9.119, 33.88], [2.181, 10.487, 31.597], [4.338, -0.206, 27.287], [4.334, 1.32, 29.482], [6.497, 2.852, 29.412], [6.501, 4.377, 27.248], [4.327, 12.036, 31.641], [4.321, 1.381, 33.8], [6.499, 2.965, 33.859], [6.502, 4.366, 31.592], [4.337, 5.914, 27.286], [4.355, 7.418, 29.472], [6.504, 8.972, 29.411], [6.502, 10.481, 27.244], [4.328, 5.875, 31.633], [4.335, 7.5, 33.797], [6.501, 9.128, 33.863], [6.479, 10.492, 31.581]]}, "run_times": ["r²SCAN+rVV10 relaxation of a strained layer in VASP, 2 runs (4 to 32 atoms): 92 to 1,388 s each on 16 vCPUs (AMD EPYC, Intel Xeon).", "r²SCAN and HSE06 levels of a strained layer in VASP, 2 runs (4 to 32 atoms): 48 to 2,654 s each on 16 vCPUs (AMD EPYC).", "r²SCAN levels of a strained layer, without and with spin–orbit coupling, in VASP, 2 runs (4 to 32 atoms): 42 to 945 s each on 16 vCPUs (AMD EPYC).", "r²SCAN relaxation of the superlattice in VASP (128 atoms): 2,398 s on 60 vCPUs (AMD EPYC)."]}